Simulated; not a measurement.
{"formula": "Al5O8", "space_group": "P6_3mc", "property": "surface energy and work function", "of": {"face": "(1 0 -1 0)", "termination": "half a plane of O, with O at 0.12 Å beneath it as cut"}, "method": {"name": "r²SCAN on a slab", "program": "dft", "known_error": "In our r²SCAN tests on four faces of Fe and Ni, work functions were 0.25 to 1.0 eV too low, and Fe's mean surface energy matched measurement; other magnets' are untested."}, "notes": ["The slab was started in the crystal's magnetic order, and no other was tried at the face.", "The surface stress is rough: in our test on one face of a metal, it went from 0.8 to 1.9 N/m with the mesh and the thickness.", "The cut leaves half of one plane on each side, and a face that ends in a whole plane can have very different values.", "The cut breaks 16.1 Al–O (1.80 to 1.89 Å) bonds per nm², for the two new faces together.", "The slab is bare and stoichiometric. A learned potential (PET-OMat) chose its cut and starting positions, from which r²SCAN relaxed it. A reconstruction may have been missed, and no other thickness was tried.", "The remaining notes are on the crystal's structure and ground state.", "r²SCAN can give a metal moments that are too large, or that the real one lacks, and can choose the wrong order."], "caution": "Some of these results are doubtful; see the notes after them.", "values": {"surface_energy_J_per_m2": 1.29, "work_function_eV": 7.17, "tensile_surface_stress_averaged_over_directions_N_per_m": 1.3, "outer_atoms_move_out_from_slab_middle_A": {"O": 0.22}}, "structure": {"cell": {"a": 5.541, "c": 8.939}, "sites": [["Al", "2b", "1/3", "2/3", 0], ["Al", "2b", "1/3", "2/3", 0.4127], ["Al", "6c", 0.1617, 0.8383, 0.688], ["O", "2a", 0, 0, 0.087], ["O", "2b", "1/3", "2/3", 0.7978], ["O", "6c", 0.1714, 0.8286, 0.2995], ["O", "6c", 0.4876, 0.5124, 0.5585]], "relaxed_in": "r²SCAN", "starting_structure": "a calculated one from the Alexandria database", "slab": {"atoms": 78, "thickness_A": 14.4, "surface_cell": {"a": 5.54, "b": 8.94, "gamma": 90.0}}}, "ground_state": {"method": "r²SCAN", "program": "dft", "energy_above_hull_meV_per_atom": 111, "magnetic_order": "ferromagnetic", "kind_of_order_is_decided_in_this_method": false}, "notes_on_the_results": {"notes": ["Relaxing forms new Al–O bonds of 1.94 Å in place of severed ones.", "It moves Al atoms by up to 1.6 Å, so the values are of a face that has rearranged, and may no longer end as it was cut.", "The remaining notes are on the crystal's structure and ground state.", "The magnetic order is undecided, since the lowest states are too close to rank with confidence.", "The ground state's Fermi level lies about 0.3 eV below a gap of about 5.9 eV, with 2 holes between them for every 26 atoms. The crystal's carriers and moments are those of holes in its anions' p bands. A functional without exact exchange spreads such holes too far, and so can a hybrid on the same symmetric structure. A real crystal would probably trap them, on single anions or in bonds between two, and not be a magnetic metal."]}, "run_times": {"this_property": ["The learned potential PET-OMat, first guess at the structure, which DFT may not use (26 atoms): 9 s on 4 vCPUs (AMD EPYC).", "The learned potential PET-OMat, screening and relaxations of candidate slabs, 4 runs: from 53 s (at most 96 atoms, 1 face) to 9.1 min (at most 200 atoms, 10 faces) on 16 vCPUs (AMD EPYC), summing to 15 min.", "r²SCAN relaxation in a fixed cell, 3 runs (spin-polarised, cell with vacuum): from 66 s (52 atoms, 49 k-points, 6 steps) to 8.9 min (130 atoms, 21 k-points, 8 steps) on 16 vCPUs (AMD EPYC), summing to 13 min.", "r²SCAN single point, 6 runs (spin-polarised): from 24 s (26 atoms, 800 k-points) to 10 min (130 atoms, 40 k-points, cell with vacuum) on 16 vCPUs (AMD EPYC), summing to 18 min.", "Together these used 12 vCPU-hours.", "These runs were for 3 cuts of its faces together."]}}